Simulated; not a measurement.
{"formula": "BaSn2S5", "space_group": "Pccn", "property": "refractive index and optical absorption", "method": {"name": "r²SCAN+rVV10 by independent particles, moved to HSE06's gap, without excitons, local fields, phonons or spin–orbit coupling", "program": "dft", "known_error": "In our tests on 54 crystals with direct gaps over 1.2 eV, it missed the refractive index measured below the gap by 3% on average, while Abbe numbers were about a quarter too high, and absorption near the edge was often only half the measured."}, "notes": ["The onsets share the error of HSE06's gap. In our tests on 150 semiconductors to which it gave 1 to 4 eV, HSE06 missed the measured gap by 0.3 eV on average, and was up to about 1 eV too narrow in ionic ones.", "The remaining notes are on the crystal's structure and ground state.", "The gap in r²SCAN+rVV10 is typically 20 to 30% too narrow, by our tests."], "values": {"refractive_index_at_long_wavelengths": 2.51, "electronic_permittivity": 6.3, "refractive_index_at_589_nm": 2.72, "refractive_index_at_589_nm_by_polarisation": {"along a": 2.74, "along b": 2.77, "along c": 2.65}, "birefringence_at_long_wavelengths": 0.08, "birefringence_at_589_nm": 0.115, "abbe_number": null, "onset_of_direct_absorption_at_1_per_μm_eV": 2.76, "onset_above_band_gap_eV": 0.25, "onset_of_direct_absorption_at_10_per_μm_eV": 2.93, "direct_absorption_at_589_nm_per_μm": 0, "efficiency_of_an_ideal_solar_cell_0.5_μm_thick_by_direct_absorption_percent": 8.1}, "structure": {"cell": {"a": 6.673, "b": 10.693, "c": 11.352}, "sites": [["Ba", "4c", 0.25, 0.25, 0.1979], ["Sn", "8e", 0.2463, 0.5597, 0.4716], ["S", "4d", 0.25, 0.75, 0.3438], ["S", "8e", 0.0499, 0.5287, 0.6505], ["S", "8e", 0.0708, 0.1357, 0.4364]], "relaxed_in": "r²SCAN+rVV10", "starting_structure": "a measured one from the Crystallography Open Database"}, "ground_state": {"method": "r²SCAN+rVV10", "program": "dft", "energy_above_hull_meV_per_atom": 6, "magnetic_order": "none"}, "notes_on_the_results": {"notes": ["Every transition is moved up by 0.52 eV, which makes the least direct gap 2.56 eV, as in HSE06. The band gap in HSE06 is 2.50 eV, and without phonons nothing is absorbed between the two.", "The transition across r²SCAN+rVV10's least direct gap, at Γ, is weak: its Kane energy 2|p|²/m is 0.56 eV, as a mean over polarisations (0.00 along a, 1.7 along b and 0.00 along c). The first transition at that point whose mean Kane energy is 1 eV or more lies 0.18 eV higher.", "Some polarisation reaches 1 per μm at 2.59 eV, and at 2.79 eV all of them do, a spread of 0.19 eV. By axis, it is first reached at 2.79 eV along a, 2.59 eV along b and 2.74 eV along c. In between, the strongest absorption falls back to 0.75 per μm, at 2.73 eV.", "Up to 10 eV, the mean ε₂, smoothed, has peaks of 5.4 at 3.6 eV and 11 at 6.2 eV.", "The mean index rises by 0.2427 from 656 to 486 nm, for an Abbe number of 7.1, which doesn't count, since the crystal absorbs at or near those wavelengths.", "Sunlight (AM1.5G) offers 6.2 mA/cm² above the band gap of 2.50 eV, of which a film 500 nm thick on a mirror, with no reflection at its front, absorbs 4.0 by direct transitions. With only the radiative loss of a perfect absorber with that gap, a film's efficiency would be 8.1%."]}, "run_times": {"this_property": ["HSE06 single point with band energies (32 atoms, 12 k-points, bands at 3 k-points): 34 s on 32 vCPUs (AMD EPYC).", "r²SCAN+rVV10 single point with independent-particle optics, 2 runs (32 atoms, 24 k-points): 31 s (1 k-point for the optics, 76 empty bands) and 9.5 min (167 empty bands) on 16 vCPUs (AMD EPYC).", "Together these used 3.0 vCPU-hours."]}}